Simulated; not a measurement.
{"film": "amorphous In–Ga–Zn oxide (In:Ga:Zn = 4:2:3)", "defect": "a proton", "series": "Protons in whole cells of amorphous In–Ga–Zn oxides, from film to film", "method": "Plane-wave PAW DFT in our DFT code, at the one k-point (¼, ¼, ¼) and at the film's own fixed lattice. r²SCAN found the structures, with the middle of a smooth cutoff at 330 eV in the searches and then at 540 eV. HSE06, DD-PBE0 and HISS are single points at those structures, at 510 eV. DD-PBE0 has 1/ε∞ = 0.267 of exact exchange, by the film's calculated ε∞, and HISS is a double range-separated hybrid. An even number of electrons was relaxed without spin, and then tested for a lower magnetic state in r²SCAN, but not in the hybrids. \"HSE06, relaxed\" has each structure converged again in HSE06. The search alone was at the k-point (½, ½, ½). A site is named by the metals about its O in the perfect film. The proton was relaxed from three starts on every O, and from more on the lower ones, with no anneal of the film. The hydride was relaxed in holes throughout the cell, and again about the lowest. A minimum or a hop wasn't kept if its atoms that move over 0.5 Å are 20 or more, and form a chain across the cell, and so join their own images. A glass can relax for good when it's disturbed. So at low or limiting minima the defect was undone and the film relaxed, and any gain of over 0.05 eV was added back there, and at each minimum that is nearer to that film than to the first. That test can miss a gain, so a low site may still owe some of its depth to one. It can also find a gain that a form hadn't taken, which puts that form too high. At −1, H was also searched throughout the cell as a hydroxyl beside two electrons that metals trap, mostly by drawing two metals together as the O between them made way. That search was at (¼, ¼, ¼), and passed over any form whose undoing left the glass itself lower. Each such form has its own correction for images. It had no hops, so how fast it arises is unknown. The table's energies are r²SCAN single points at 540 eV on the search's structures. An O's lowest minimum may also be one that the search for hops came upon, and the low sites were searched hardest. The cell's lowest were relaxed again at 540 eV. A linear fit of ours, of the hybrids' energies to interatomic distances, then picked any further minima of charge +1 that a hybrid might put under the lowest, and up to three of those were converged too. One was passed over if it lay in another relaxed film, or if its own or a neighbour's undoing showed a gain in r²SCAN, or by that fit one of over half its depth in a hybrid. No value is the fit's. A formation energy has the Fermi level at the same method's conduction edge, with the atoms at rest, counts O from ½O₂ and H from ½H₂, and has Kumagai and Oba's correction for a charge's images, as the mean over the cell's converged structures at that charge. The level is the Fermi level at which the lowest forms that were found at the two charges tie, wherever they lie in the cell. It's counted from that edge, so one in the gap is negative. Lengths, charges and harmonic wavenumbers are r²SCAN's. In, Ga and Zn count as bonded to O within 2.65, 2.35 and 2.5 Å, and to H within 2.45, 2.2 and 2.25. A bond to O is broken or made if it passes that by 0.15 Å on both sides.", "film's_making": "The film is modelled by 6 cubic, periodic and stoichiometric cells of 168 atoms, with no surface and no hydrogen of their own. A learned potential cooled each from a melt, at 10 K/ps from 1,900 to 700 K, at no pressure. 2 more of this film's cells were dropped for beginning to crystallise. r²SCAN relaxed the cells to zero pressure, though a cube keeps a shear stress of about 1 GPa, and aged them: it put a vacancy (neutral, and +2) or a proton at each O, or a hydride beside each metal atom, relaxed, undid that and relaxed again, and kept any form that was over 0.04 eV lower with no O–O or metal–metal bond. A wider search can still find lower ones. A sputtered or ALD film isn't made so, and its structure may differ.", "known_errors": "In six cells of different compositions, r²SCAN's search for the proton went on with more starts at every O and about 70% more hops, which lowered the lowest site in one, by 0.06 eV. An anneal by a learned potential, of 32 ps at up to 900 K, then led to a deeper site in two, by 0.12 and 0.18 eV (9 and 15% of the long-range barrier), or in all six, by up to 0.5, if changes that span the cell count. None of those cells was of lowered density. Some of a site's depth in a hybrid may be a gain of the film's that r²SCAN lacks. The remaining tests were of defects at single sites in such films. Forms in five compositions were relaxed again in cells eight times as large, in r²SCAN at the lower cutoff and with no new search. Some bare vacancies then gave their electrons to the band, and fell by 0.4 to 1.5 eV (30% of r²SCAN's gap or more), so the small cell can hold forms that a film wouldn't. They were all three neutral ones whose filled level lay within 0.3 eV of the conduction edge, three of 13 from there to 0.7, and seven of nine at +1 within 0.6, but none of 13 deeper forms. With electrons kept at the defect, 39 levels moved by 0.05 eV (root mean square; 4% of that gap), and 81 formation energies by 0.06, but 20 others, in which more than five atoms move over 0.5 Å, by 0.18 (15%). At the same structures, 16 r²SCAN levels differed in VASP by 0.04 eV, and 40 formation energies by 0.07 (root mean squares; 3 and 5% of the gap). From each method's conduction edge, 29 levels lay on average 0.57 eV higher in r²SCAN than in the RPA with G₀W₀'s edge, and 0.40 higher in HSE06 (19 and 14% of G₀W₀'s gap). DD-PBE0's and HISS's differed from the RPA's by 2 and 5% of it (root mean squares), though their gaps are 17% wider. Those tests were made before the hydroxyl was searched at −1. With about twice the starts its energy stayed within 0.05 eV at 17 of 24 sites, fell at six, by up to 0.3 eV (about 25% of r²SCAN's gap), and rose at one, by 0.4. A site then also starts from the whole cell's other minima, which lowered about one in eight, by a median of 0.3 eV and up to 1.2. Others may be missed by as much. In cells eight times as large, 20 forms with two electrons trapped beside one H were relaxed again too. Five of the nine whose filled level lay over r²SCAN's conduction edge or within 0.3 eV of it gave them to the band, but none of 11 deeper ones. With their electrons kept, their levels moved by 0.05 eV (root mean square; 3% of r²SCAN's gap). With the hydroxyl, 13 r²SCAN levels differed in VASP by 0.02 eV (2% of the gap), and 11 lay on average 0.57 eV over the RPA's, HSE06's 0.36 over, DD-PBE0's 0.04 under and HISS's 0.06 over (19, 12, 1 and 2% of G₀W₀'s gap). The correction for images puts its whole charge at the H, which by a model of two point charges lowers its level by about 0.02 eV.", "lab_check": "We found no measured thermodynamic level or formation energy of this defect in an amorphous film, so those and their trends with composition are unchecked. r²SCAN and HSE06 make H a shallow donor in crystalline ZnO, In₂O₃ and β-Ga₂O₃, as H or muonium is observed to be, while DD-PBE0 and HISS put its (+1/−1) level 0.3 eV under β-Ga₂O₃'s conduction edge. In dense amorphous InGaZnO₄ each method makes the lowest H⁺ stabler than the lowest H⁻ up to the conduction edge, in all eight cells, and in HSE06 no neutral atom was stable at any of 58 sites, as measured carriers and muons imply. A hydroxyl beside two trapped electrons, which was searched after that check, is stabler than the cell's lowest H⁺ at the edge in one of them in DD-PBE0 and HISS, and in none in r²SCAN or HSE06. With no bar set, H⁻'s filled level there (at the 50 or so sites where it stood out from the valence band) was on average 27% shallower in HSE06 than a measured state that grows with H but may be OH's, and 3 to 6% deeper in HISS and DD-PBE0. Five of hydrogen's harmonic wavenumbers in crystalline ZnO and In₂O₃ were 5.3% from measured ones in r²SCAN (root mean square, with the stretches' anharmonicity taken out), which just misses our bar of 5%. HSE06's gap of amorphous InGaZnO₄ is 21% under measured ones, and DD-PBE0's and HISS's are 8 to 9% over.", "cell": {"name": "cell 5", "atoms": "In32 Ga16 Zn24 O96", "side_Å": 12.91, "film's_density_g/cm³": 6.04, "defects_per_cm³": "5e+20"}, "table_in_r²SCAN": {"columns": "the O and its metals; and at its lowest minimum, H's distances to that O and to the next in Å, the furthest move of an atom of the film in Å, and the energy. Energies are in eV, over the table's lowest.", "rows": ["72 In3 0.984 1.78 1.4 0.72", "73 In2Ga 0.979 2.17 0.5 1.52", "74 In3 1.010 1.67 0.5 0.96", "75 InGa2 0.992 1.75 0.3 1.64", "76 In2Zn2 0.983 1.91 0.7 0.86", "77 In2GaZn 0.977 2.53 1.4 1.42", "78 InGaZn2 0.978 2.12 0.8 1.19", "79 In3Zn 0.985 1.83 0.3 0.67", "80 In2Zn 0.975 2.23 0.7 0.78", "81 InGa2 0.993 2.02 0.4 1.04", "82 In2Zn 1.001 1.68 0.5 0.00", "83 In3 0.982 2.07 0.5 0.66", "84 In4 0.974 1.89 0.5 0.65", "86 In4 0.981 1.91 0.7 1.07", "87 In2Zn 0.974 2.14 0.5 0.86", "88 InGa2 0.985 2.02 0.3 0.97", "89 In3Ga 1.002 1.64 0.6 1.84", "90 In3Zn 1.004 1.70 0.8 0.83", "91 In3Zn 0.981 1.96 1.0 1.06", "92 In2Zn2 0.979 2.29 0.5 1.09", "93 GaZn3 0.975 2.01 1.8 0.61", "94 In2Zn2 0.994 1.71 0.3 1.86", "95 In2Zn2 0.972 2.04 0.9 1.25", "96 In2Ga 0.972 2.25 0.5 0.93", "97 In2Ga2Zn 1.065 1.39 0.5 1.29", "98 In2Ga 0.973 2.56 0.3 0.90", "99 InGaZn2 0.983 1.96 0.8 1.00", "100 In2Ga2 0.980 1.90 0.8 1.55", "102 In3Zn 1.005 1.58 0.3 1.27", "103 In3 0.968 2.28 0.5 1.23", "104 InGa2 0.976 1.95 0.7 1.44", "105 In2Zn2 1.003 1.75 0.5 1.18", "106 GaZn2 0.969 2.65 0.9 0.51", "107 InGaZn2 0.998 1.74 0.4 1.27", "108 InGaZn2 1.047 1.52 1.0 1.14", "109 GaZn2 0.985 1.83 0.7 0.33", "110 InGaZn2 0.973 2.15 1.2 0.88", "111 In2Ga 0.999 1.75 0.2 0.53", "112 InZn3 0.988 1.84 0.7 1.68", "113 In2Zn2 1.000 1.63 0.5 0.98", "114 In3Zn 0.987 1.71 2.1 0.66", "115 In2Ga 1.006 1.63 0.3 0.26", "116 In2Ga 0.982 2.06 0.3 1.30", "117 In2GaZn 0.993 1.69 0.6 1.25", "118 InGaZn 1.039 1.50 0.3 0.42", "119 GaZn2 1.039 1.58 0.5 0.75", "120 InZn3 1.004 1.59 0.5 0.80", "121 In3 0.980 1.94 0.5 0.37", "122 InGaZn 0.981 2.06 0.3 1.62", "123 In2Ga 0.982 2.04 0.5 0.97", "124 In3Zn 1.038 1.56 0.7 1.19", "125 In3 0.986 1.91 0.5 1.04", "126 InGaZn 0.979 2.24 0.3 0.65", "128 In2GaZn 0.998 1.75 1.4 0.88", "129 In3Zn 0.995 1.64 0.3 1.14", "130 InGaZn2 1.007 1.73 1.9 0.98", "132 In2Ga2 0.970 2.23 0.8 1.19", "133 In2Ga 0.988 1.98 0.5 1.20", "134 In2Zn2 1.032 1.57 1.3 0.67", "135 In4 1.020 1.59 0.7 1.66", "136 In2Zn2 0.988 1.82 0.9 1.39", "137 GaZn2 0.982 1.83 0.8 0.80", "138 InGa2 1.034 1.52 0.5 0.76", "139 In2Zn2 0.997 1.83 1.2 1.12", "140 Zn4 0.986 1.84 0.7 0.84", "141 In2GaZn 0.982 2.11 0.7 1.39", "142 In2GaZn 1.012 1.65 0.7 1.44", "143 GaZn2 0.977 2.30 0.3 1.04", "144 InGa2 0.971 2.42 0.4 0.92", "145 In2GaZn 1.022 1.60 0.7 1.60", "146 In3Ga 0.993 1.66 0.5 1.50", "147 In3Zn 0.969 2.29 1.0 0.62", "148 In3Zn 0.973 2.37 1.3 0.90", "149 In2Ga 0.984 1.90 0.5 1.25", "150 In3Zn 1.030 1.59 0.5 2.12", "151 In2Zn 0.976 2.24 0.5 0.39", "152 GaZn2 1.017 1.60 0.4 0.73", "153 In4 0.983 1.76 0.3 1.51", "154 InGaZn 0.996 1.72 1.2 0.46", "155 In2Zn 1.009 1.65 0.3 1.05", "156 In2Ga 0.994 1.84 0.5 1.14", "157 In3Zn 0.992 1.70 0.7 0.72", "158 InGaZn 0.969 2.46 0.2 1.12", "159 In2Zn2 0.973 2.18 0.8 1.74", "160 InGa2 0.979 2.21 0.8 1.18", "161 In2Zn2 0.984 1.96 1.4 0.79", "162 InGa2Zn 0.969 2.18 0.9 0.86", "163 Ga2Zn 0.987 1.83 0.6 0.68", "164 GaZn3 0.980 2.75 0.7 1.91", "165 In2GaZn 0.972 2.28 1.1 1.54", "166 In2Zn 0.998 1.76 0.5 0.78", "167 In2Zn2 0.990 1.73 0.8 0.38"], "mean_eV": 1.04, "standard_deviation_eV": 0.41, "mean_by_metals_eV": {"In2Zn": "0.64 at 6 sites", "GaZn2": "0.69 at 6 sites", "In3": "0.83 at 6 sites", "InGaZn": "0.85 at 5 sites", "In2Ga": "1.00 at 10 sites", "In3Zn": "1.02 at 11 sites", "InGaZn2": "1.08 at 6 sites", "In2Zn2": "1.11 at 12 sites", "InGa2": "1.14 at 7 sites", "In4": "1.22 at 4 sites", "In2GaZn": "1.36 at 7 sites"}}, "O_on_which_no_minimum_was_kept": {"InGa2": 1, "In4": 1, "Ga2Zn2": 1, "GaZn3": 1}, "cell's_gap_eV": {"r²SCAN": 1.12, "HSE06": 2.2, "DD-PBE0": 3.06, "HISS": 3.15, "HSE06, relaxed": 2.27}, "lowest_at_charge_+1": [{"site": "O 82 (In2Zn)", "its_metals_in_the_perfect_film_(and_how_many_O_each_has)": "Zn at 1.91 Å (4 O), In at 2.11 Å (6 O), In at 2.12 Å (6 O)", "hydrogen_is": "a hydroxyl", "hydrogen": [{"nearest_O_Å": 1.001, "next_O_Å": 1.68, "between_those_O_Å": 2.67, "nearest_O's_metals": "Zn at 2.00 Å (4 O), In at 2.18 Å (6 O), In at 2.36 Å (6 O)", "Bader_charge_e": 0.61}], "H's_wavenumbers_cm⁻¹": [3021, 1169, 1054], "film's_change": {"furthest_move": "O by 0.47 Å"}, "atoms_within_3.5_Å_xyz": "H 0.00 0.00 0.00; O 0.74 -0.13 0.66; O -1.11 0.07 -1.26; Zn 1.76 -1.26 -0.63; In -0.11 -1.41 2.22; In 0.59 1.97 1.73; O 1.28 2.37 -0.37; In -1.22 2.16 -1.25; O 0.50 -2.03 -1.91; O -2.09 -1.57 1.19; In -2.38 -1.46 -0.89; O -1.26 2.51 0.93; O -0.68 0.50 2.86; O 2.65 0.35 -1.39; Zn -0.44 -0.46 -3.07; O 0.47 -3.14 0.95; Ga 3.09 1.52 0.05", "formation_energy_eV": {"r²SCAN": -1.52, "HSE06": -1.35, "DD-PBE0": -0.98, "HISS": -0.98, "HSE06, relaxed": -1.31}}, {"site": "O 82 (In2Zn)", "its_metals_in_the_perfect_film_(and_how_many_O_each_has)": "Zn at 1.91 Å (4 O), In at 2.11 Å (6 O), In at 2.12 Å (6 O)", "hydrogen_is": "a hydroxyl", "hydrogen": [{"nearest_O_Å": 0.979, "next_O_Å": 1.89, "between_those_O_Å": 2.62, "nearest_O's_metals": "Zn at 2.02 Å (4 O), In at 2.30 Å (6 O), In at 2.36 Å (6 O)", "Bader_charge_e": 0.6}], "H's_wavenumbers_cm⁻¹": [3483, 1036, 854], "film's_change": {"furthest_move": "O by 0.23 Å"}, "atoms_within_3.5_Å_xyz": "H 0.00 0.00 0.00; O -0.67 0.29 -0.65; O -0.10 -1.35 1.31; In -2.13 -1.02 0.56; Zn -0.34 -0.82 -2.30; O 2.32 0.61 -0.80; O 0.74 2.55 0.31; Ga 1.04 1.89 -1.58; In -1.40 2.41 0.11; In 0.48 -2.96 0.01; O 1.17 -2.09 -1.86; O -2.67 0.89 1.17; O -1.53 -2.69 -0.73; O 0.62 0.74 -3.07; Ga 0.18 -1.19 3.10; O -0.43 0.57 3.35; O -0.75 2.73 -1.99; In 3.05 -1.34 -1.05", "formation_energy_eV": {"r²SCAN": -1.44, "HSE06": -1.26, "DD-PBE0": -0.9, "HISS": -0.88, "HSE06, relaxed": -1.23}}], "lowest_H⁻_at_charge_−1,_from_156_starts": [{"hydrogen_is": "H on metal", "hydrogen": [{"nearest_O_Å": 2.413, "its_metals": "Zn at 1.59 Å (3 O), Zn at 1.75 Å (4 O)", "Bader_charge_e": -0.39}], "H's_wavenumbers_cm⁻¹": [1678, 1047, 530], "film's_change": {"furthest_move": "O by 0.54 Å", "move_over_0.5_Å": "1 O", "bonds_broken": "1 Zn–O"}, "atoms_within_3.5_Å_xyz": "H 0.00 0.00 0.00; Zn 0.42 1.03 -1.13; Zn 1.30 -0.88 0.77; O 1.67 0.98 1.44; O -0.10 -2.38 0.69; O -1.12 0.63 -2.24; Zn -1.67 -1.45 1.61; O -2.90 -0.35 0.61; Zn 0.51 2.40 1.89; Ga -1.15 -1.11 -2.68; O 2.62 -1.60 -0.74; O 2.03 1.20 -2.29; O 0.77 3.11 -1.05; O -2.19 -2.12 -1.55", "formation_energy_eV": {"r²SCAN": 1.04, "HSE06": 0.92, "DD-PBE0": 0.53, "HISS": 0.47, "HSE06, relaxed": 0.88}}, {"hydrogen_is": "H on metal", "hydrogen": [{"nearest_O_Å": 2.41, "its_metals": "Zn at 1.59 Å (3 O), Zn at 1.75 Å (4 O)", "Bader_charge_e": -0.39}], "H's_wavenumbers_cm⁻¹": [1669, 1055, 537], "film's_change": {"furthest_move": "O by 0.55 Å", "move_over_0.5_Å": "1 O", "bonds_broken": "2 In–O and 1 Zn–O", "bonds_made": "1 In–O"}, "atoms_within_3.5_Å_xyz": "H 0.00 0.00 0.00; Zn 0.42 1.03 -1.13; Zn 1.31 -0.88 0.75; O 1.67 1.00 1.42; O -0.09 -2.38 0.69; O -1.11 0.62 -2.23; Zn -1.66 -1.48 1.59; O -2.91 -0.39 0.62; Zn 0.51 2.42 1.88; Ga -1.13 -1.12 -2.68; O 2.62 -1.59 -0.77; O 2.02 1.19 -2.31; O 0.78 3.10 -1.06; O -2.16 -2.13 -1.54", "formation_energy_eV": {"r²SCAN": 1.05, "HSE06": 0.93, "DD-PBE0": 0.55, "HISS": 0.49, "HSE06, relaxed": 0.89}}], "level_(+1/−1)_with_H⁻_alone_at_−1,_from_the_conduction_edge_eV": {"r²SCAN": 1.28, "HSE06": 1.13, "DD-PBE0": 0.76, "HISS": 0.73, "HSE06, relaxed": 1.1}, "methods_agree_on_its_sign": true, "lowest_hydroxyls_beside_two_trapped_electrons_at_charge_−1,_from_403_starts": [{"hydrogen_is": "a hydroxyl", "hydrogen": [{"nearest_O_Å": 0.976, "next_O_Å": 2.12, "between_those_O_Å": 3.05, "nearest_O's_metals": "Zn at 1.99 Å (4 O), Zn at 2.06 Å (5 O), In at 2.30 Å (6 O)", "Bader_charge_e": 0.61}], "trapped_electrons": {"of_the_highest_filled_level": "In with 3 O has 27% (and gains 0.80 e)"}, "H's_wavenumbers_cm⁻¹": [3538, 958, 744], "film's_change": {"furthest_move": "In by 2.71 Å", "move_over_0.5_Å": "1 In and 1 O", "bonds_broken": "4 In–O", "bonds_made": "2 In–O and 1 Ga–O"}, "atoms_within_3.5_Å_xyz": "H 0.00 0.00 0.00; O 0.66 0.56 -0.45; O -1.10 -0.88 1.59; Zn -0.25 1.55 -1.91; Zn 2.27 1.13 0.70; In 2.00 -0.46 -2.02; In 0.27 0.14 2.90; O -1.83 0.68 -2.36; O -2.68 1.52 0.79; O 2.49 -1.94 -0.56; O 1.52 1.63 2.42; O 0.58 -1.80 -2.77; Ga -0.67 -2.64 2.06", "formation_energy_eV": {"r²SCAN": 0.57, "HSE06": 0.38, "DD-PBE0": 0.05, "HISS": 0.21, "HSE06, relaxed": 0.34}, "notes": ["Here, in r²SCAN and HSE06, the highest filled level lies over the conduction edge or within 0.3 eV of it, so in a larger cell the band may take its electrons.", "The film doesn't go back once this form is undone, but in r²SCAN stays 1.15 eV over where it began, which could hide a gain of its own."]}, {"hydrogen_is": "a hydroxyl", "hydrogen": [{"nearest_O_Å": 0.971, "next_O_Å": 2.46, "between_those_O_Å": 3.34, "nearest_O's_metals": "Ga at 1.91 Å (5 O), Zn at 2.13 Å (5 O), In at 2.34 Å (5 O)", "Bader_charge_e": 0.59}], "trapped_electrons": {"of_the_highest_filled_level": "In with 3 O has 27% (and gains 0.90 e), Zn with 4 O has 7% (and gains 0.12 e), In with 5 O has 6% (and gains 0.17 e)", "closest_of_those_metals": "In–Zn at 2.79 Å, against 3.10 in the perfect film"}, "H's_wavenumbers_cm⁻¹": [3641, 861, 738], "film's_change": {"furthest_move": "O by 3.09 Å", "move_over_0.5_Å": "1 O and 1 In", "bonds_broken": "2 In–O and 1 Zn–O", "bonds_made": "1 Ga–O and 1 Zn–O"}, "atoms_within_3.5_Å_xyz": "H 0.00 0.00 0.00; O 0.51 0.83 -0.04; O -2.12 -1.21 0.27; Ga 1.94 0.88 -1.30; Zn -0.73 2.12 -1.20; O 0.04 0.72 -2.49; O -0.33 1.25 2.39; In 1.70 0.85 1.98; Zn 0.14 -1.21 -2.47; O 1.08 -2.31 -1.07; O 2.89 0.10 0.26; O -2.25 1.86 0.09; Ga -2.93 0.33 0.85; Zn 2.56 -1.87 0.19; In 0.96 -2.28 2.44", "formation_energy_eV": {"r²SCAN": 0.74, "HSE06": 0.58, "DD-PBE0": 0.22, "HISS": 0.38, "HSE06, relaxed": 0.54}, "notes": ["The film doesn't go back once this form is undone, but in r²SCAN stays 2.04 eV over where it began, which could hide a gain of its own."]}, {"hydrogen_is": "a hydroxyl", "hydrogen": [{"nearest_O_Å": 1.013, "next_O_Å": 1.58, "between_those_O_Å": 2.58, "nearest_O's_metals": "In at 2.08 Å (5 O), In at 2.10 Å (6 O)", "Bader_charge_e": 0.64}], "trapped_electrons": {"of_the_highest_filled_level": "In with 3 O has 23% (and gains 0.76 e), In with 5 O has 11% (and gains 0.36 e)", "closest_of_those_metals": "In–In at 2.80 Å, against 3.87 in the perfect film"}, "H's_wavenumbers_cm⁻¹": [2758, 1284, 931], "film's_change": {"furthest_move": "O by 1.47 Å", "move_over_0.5_Å": "1 O and 1 In", "bonds_broken": "5 In–O", "bonds_made": "1 In–O, 1 Ga–O and 1 Zn–O"}, "atoms_within_3.5_Å_xyz": "H 0.00 0.00 0.00; O 0.36 -0.15 0.93; O -0.48 0.55 -1.40; In 2.42 -0.36 0.72; O 2.36 0.06 -1.31; In -0.77 0.60 2.53; In -2.16 1.59 -0.66; In 1.16 1.73 -1.84; O 0.14 -2.62 -1.00; O -1.59 2.23 1.40; Zn -1.32 -0.73 -2.69; O 1.66 2.72 0.04; O -2.54 -0.50 2.05; Ga 0.57 -3.21 0.62; O 1.98 -2.41 1.52", "formation_energy_eV": {"r²SCAN": 0.89, "HSE06": 0.6, "DD-PBE0": 0.25, "HISS": 0.3, "HSE06, relaxed": 0.55}, "notes": ["Here, in r²SCAN, the highest filled level lies over the conduction edge or within 0.3 eV of it, so in a larger cell the band may take its electrons.", "The film doesn't go back once this form is undone, but in r²SCAN stays 0.46 eV over where it began, which could hide a gain of its own."]}], "that_level_with_the_lower_of_H⁻_and_a_hydroxyl_beside_two_trapped_electrons_eV": {"r²SCAN": 1.05, "HSE06": 0.86, "DD-PBE0": 0.52, "HISS": 0.59, "HSE06, relaxed": 0.83}, "methods_agree_on_that_one's_sign": true, "note_on_it": "In r²SCAN and HSE06 it rests on a shallow trap, whose electrons the band may take in a larger cell.", "notes": ["The defect was undone at 55 minima of charge +1, and the film gained under 0.05 eV at each."], "run_times": ["rough r²SCAN relaxations of a search, in our DFT code, 181 runs (168 to 169 atoms): 118 to 3,349 s each on 4 vCPUs (AMD EPYC, Intel Xeon).", "r²SCAN single points at the search's sites, with the search for lower states, in our DFT code, 4 runs (169 atoms): 71 to 117 s each on one H200.", "r²SCAN relaxation and single point, in our DFT code, 5 runs (169 atoms): 13 to 22 s each on one H200.", "single points in HSE06, DD-PBE0, HISS, with the search for lower states, in our DFT code, 17 runs (168 to 169 atoms): 38 to 78 s each on one H200.", "HSE06 relaxation and single point, in our DFT code, 6 runs (168 to 169 atoms): 21 to 33 s each on one H200.", "r²SCAN relaxation and single point, in our DFT code, 7 runs (168 to 169 atoms): 157 to 654 s each on 8 vCPUs (AMD EPYC, Intel Xeon).", "rough r²SCAN relaxations of a search, in our DFT code (168 atoms): 48 s on 8 vCPUs (AMD EPYC).", "single points in r²SCAN, HSE06, DD-PBE0, HISS, with the search for lower states, in our DFT code (168 atoms): 124 s on one H200.", "single points in HSE06, with the search for lower states, in our DFT code (168 atoms): 43 s on one H200.", "the whole cell's rough r²SCAN force constants, by finite differences, in our DFT code, 14 runs (169 atoms): 119 to 175 s each on one H200.", "r²SCAN saddle search and single point, in our DFT code, 11 runs (169 atoms): 13 to 23 s each on one H200.", "HSE06 saddle search and single point, in our DFT code, 11 runs (169 atoms): 28 to 46 s each on one H200.", "the molecule H₂ in each method, in our DFT code (2 atoms): 179 s on 8 vCPUs (AMD EPYC).", "r²SCAN saddle search and single point, in our DFT code, 5 runs (169 atoms): 246 to 527 s each on 8 vCPUs (AMD EPYC, Intel Xeon).", "single points in HSE06, DD-PBE0, HISS, with the search for lower states, in our DFT code, 8 runs (169 atoms): 39 to 60 s each on one H100.", "HSE06 saddle search and single point, in our DFT code, 5 runs (169 atoms): 28 to 38 s each on one H100.", "the whole cell's rough r²SCAN force constants, by finite differences, in our DFT code, 5 runs (169 atoms): 130 to 183 s each on one H100.", "r²SCAN force constants by finite differences, in our DFT code, 5 runs (169 atoms): 11 to 18 s each on one H200.", "HSE06 relaxation and single point, in our DFT code, 3 runs (169 atoms): 24 s each on one H100.", "r²SCAN force constants by finite differences, in our DFT code, 3 runs (169 atoms): 308 to 729 s each on 8 vCPUs (AMD EPYC, Intel Xeon)."]}